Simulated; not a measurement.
{"formula": "MnVSbO6", "space_group": "Pbcn", "property": "phonon spectrum", "method": {"name": "harmonic phonons by finite displacements in r²SCAN+U", "program": "The DFT code for the forces and phonopy 4.13 for the interpolation, with our own scripts for the force constants and sums", "known_error": "In our tests of r²SCAN on magnetic insulators, mostly with a U, the highest optical frequency at Γ, without any longitudinal shift, was typically 1% from the measured one and at worst 35% (17 crystals), and the entropy, which lacks the spins' part, up to 22% too low (4)."}, "notes": ["The force constants are from frozen waves at 8 distinct wavevectors, on a superlattice that is at least 9 Å across.", "The LO–TO splitting is from Born charges and ε∞ found by perturbation theory with PBEsol+U, on the crystal as relaxed in PBEsol+U, with a U of 3.9 eV on Mn and 2.4 eV on V, so the longitudinal modes and the highest frequency are less sure than the rest.", "The optical frequencies at Γ are without the shift of the longitudinal modes.", "On a superlattice under 10 Å across the displacements may be off by 5% or more, since it has few of the long waves on which they rest.", "The sums over the modes are given whether or not the crystal survives to each temperature, and leave out anharmonicity, thermal expansion and the spins' part.", "An instability between the calculated wavevectors could be missed, as could a weak one to a uniform strain.", "The Debye temperature is that of a Debye spectrum with the same mean frequency, and can lie far from the usual one, which rests on the sound waves.", "The dispersion's lines are in the reciprocal axes of the conventional cell, and run from Γ up to the wave that doubles the primitive cell. A point with * is interpolated, which is least sure for the lowest branches, and can make a real mode imaginary. At ζ = 0 the longitudinal modes have their shift for that direction. On a superlattice under 10 Å across, a low mode with * can be off by half or more, as one was in our test of HfVGe. Only the lowest and the highest modes are listed, and … stands for the rest.", "Wavevectors q are in the reciprocal axes of the conventional cell.", "The values leave out spin–orbit coupling.", "The remaining notes are on the crystal's structure and ground state.", "In our tests on oxides of divalent Mn or Ni, the gap in r²SCAN with a U was mostly too narrow, by up to 1.8 eV.", "r²SCAN+U can choose the wrong magnetic order, or give one to a crystal that really has none."], "caution": "The crystal's structure or ground state is in some doubt; see the notes after the results.", "values": {"has_imaginary_modes": false, "highest_frequency_cm-1": 875, "optical_frequencies_at_gamma_cm-1": [52, 64, 76, 77, 101, 130, 133, 134, 136, 138, 165, 166, 171, 179, 188, 190, 191, 193, 193, 195, 207, 212, 219, 224, 225, 226, 226, 228, 235, 236, 244, 259, 262, 274, 275, 278, 278, 282, 282, 289, 290, 301, 305, 307, 307, 328, 328, 340, 347, 347, 347, 358, 373, 374, 375, 379, 381, 382, 389, 395, 410, 421, 428, 429, 429, 444, 449, 467, 468, 481, 481, 531, 534, 535, 539, 541, 545, 548, 552, 558, 558, 567, 568, 572, 576, 631, 677, 678, 694, 697, 701, 702, 708, 708, 711, 760, 771, 772, 775, 776, 777, 816, 837, 846, 846], "highest_longitudinal_frequency_at_gamma_cm-1": 862, "frequencies_at_zone_boundary_cm-1": {"q = (0, 1/2, 0)": [30, 30, 37, 37, 59, 59, 87, 87, 123, 123, 144, 144, 164, 164, 169, 169, 174, 174, 184, 184, 195, 195, 215, 215, 220, 220, 223, 223, 223, 223, 226, 226, 254, 254, 255, 255, 274, 274, 280, 280, 281, 281, 289, 289, 304, 304, 307, 307, 328, 328, 339, 339, 354, 354, 360, 360, 375, 375, 385, 385, 390, 390, 410, 410, 425, 425, 429, 429, 446, 446, 468, 468, 481, 481, 534, 534, 540, 540, 547, 547, 554, 554, 559, 559, 568, 568, 574, 574, 677, 677, 695, 695, 702, 702, 708, 708, 710, 710, 771, 771, 775, 775, 777, 777, 837, 837, 846, 846], "q = (1/2, 1/2, 0)": [104, 104, 108, 108, 126, 126, 132, 132, 141, 141, 150, 150, 172, 172, 183, 183, 192, 192, 194, 194, 202, 202, 203, 203, 213, 213, 224, 224, 235, 235, 245, 245, 247, 247, 247, 247, 254, 254, 271, 271, 271, 271, 276, 276, 279, 279, 290, 290, 320, 320, 327, 327, 349, 349, 352, 352, 374, 374, 398, 398, 400, 400, 413, 413, 421, 421, 425, 425, 442, 442, 443, 443, 502, 502, 505, 505, 539, 539, 541, 541, 551, 551, 554, 554, 593, 593, 600, 600, 616, 616, 635, 635, 702, 702, 703, 703, 755, 755, 757, 757, 778, 778, 817, 817, 830, 830, 873, 873], "q = (1/2, 0, 0)": [106, 106, 106, 106, 125, 125, 134, 134, 140, 140, 150, 150, 178, 178, 178, 178, 192, 192, 194, 194, 199, 199, 203, 203, 215, 215, 222, 222, 233, 233, 246, 246, 248, 248, 252, 252, 254, 254, 268, 268, 271, 271, 276, 276, 279, 279, 290, 290, 319, 319, 328, 328, 349, 349, 352, 352, 374, 374, 399, 399, 403, 403, 408, 408, 421, 421, 426, 426, 439, 439, 445, 445, 501, 501, 506, 506, 539, 539, 542, 542, 552, 552, 552, 552, 594, 594, 600, 600, 616, 616, 635, 635, 702, 702, 703, 703, 756, 756, 757, 757, 778, 778, 817, 817, 830, 830, 873, 873], "q = (1/2, 1/2, 1/2)": [114, 114, 114, 114, 127, 127, 127, 127, 148, 148, 148, 148, 156, 156, 156, 156, 170, 170, 170, 170, 191, 191, 191, 191, 240, 240, 240, 240, 251, 251, 251, 251, 252, 252, 252, 252, 261, 261, 261, 261, 280, 280, 280, 280, 298, 298, 298, 298, 319, 319, 319, 319, 347, 347, 347, 347, 371, 371, 371, 371, 405, 405, 405, 405, 420, 420, 420, 420, 480, 480, 480, 480, 483, 483, 483, 483, 563, 563, 563, 563, 573, 573, 573, 573, 597, 597, 597, 597, 621, 621, 621, 621, 699, 699, 699, 699, 756, 756, 756, 756, 798, 798, 798, 798, 836, 836, 836, 836], "q = (0, 0, 1/2)": [114, 114, 119, 119, 128, 128, 130, 130, 147, 147, 147, 147, 158, 158, 169, 169, 174, 174, 181, 181, 190, 190, 194, 194, 218, 218, 220, 220, 234, 234, 236, 236, 243, 243, 250, 250, 260, 260, 264, 264, 279, 279, 289, 289, 296, 296, 308, 308, 330, 330, 330, 330, 354, 354, 355, 355, 373, 373, 374, 374, 384, 384, 392, 392, 414, 414, 420, 420, 475, 475, 479, 479, 486, 486, 487, 487, 566, 566, 570, 570, 572, 572, 584, 584, 602, 602, 611, 611, 632, 632, 634, 634, 692, 692, 696, 696, 754, 754, 758, 758, 793, 793, 804, 804, 832, 832, 837, 837], "q = (1/2, 0, 1/2)": [114, 114, 114, 114, 127, 127, 127, 127, 150, 150, 150, 150, 154, 154, 154, 154, 171, 171, 171, 171, 190, 190, 190, 190, 240, 240, 240, 240, 250, 250, 250, 250, 252, 252, 252, 252, 261, 261, 261, 261, 280, 280, 280, 280, 298, 298, 298, 298, 319, 319, 319, 319, 348, 348, 348, 348, 371, 371, 371, 371, 405, 405, 405, 405, 420, 420, 420, 420, 480, 480, 480, 480, 483, 483, 483, 483, 563, 563, 563, 563, 573, 573, 573, 573, 597, 597, 597, 597, 621, 621, 621, 621, 699, 699, 699, 699, 756, 756, 756, 756, 798, 798, 798, 798, 836, 836, 836, 836], "q = (0, 1/2, 1/2)": [118, 118, 118, 118, 128, 128, 128, 128, 145, 145, 145, 145, 165, 165, 165, 165, 179, 179, 179, 179, 190, 190, 190, 190, 220, 220, 220, 220, 234, 234, 234, 234, 246, 246, 246, 246, 265, 265, 265, 265, 281, 281, 281, 281, 304, 304, 304, 304, 330, 330, 330, 330, 354, 354, 354, 354, 374, 374, 374, 374, 388, 388, 388, 388, 417, 417, 417, 417, 477, 477, 477, 477, 486, 486, 486, 486, 567, 567, 567, 567, 579, 579, 579, 579, 607, 607, 607, 607, 633, 633, 633, 633, 694, 694, 694, 694, 756, 756, 756, 756, 798, 798, 798, 798, 835, 835, 835, 835]}, "dispersion_cm-1": {"(ζ, 0, 0)": {"ζ = 0": [0, 0, 0, 52, 64, 76, 79, 101, 130, 133, 134, 136, 138, 165, 166, 171, 179, "…", 816, 837, 846, 846, 862], "ζ = 1/4*": [59, 71, 81, 85, 94, 101, 113, 136, 136, 136, 147, 152, 159, 164, 170, "…", 824, 829, 832, 865, 871], "ζ = 1/2": [106, 106, 106, 106, 125, 125, 134, 134, 140, 140, 150, 150, 178, 178, 179, 179, 192, 192, 194, 194, 199, 199, 203, 203, 215, 215, 222, 222, 233, 233, "…", 757, 757, 778, 778, 817, 817, 830, 830, 873, 873]}, "(0, ζ, 0)": {"ζ = 0": [0, 0, 0, 52, 64, 76, 77, 101, 130, 133, 134, 136, 138, 165, 166, 171, 179, "…", 777, 837, 843, 846, 846], "ζ = 1/4*": [15, 18, 30, 45, 53, 81, 84, 86, 124, 129, 139, 143, 146, 166, 167, "…", 777, 836, 840, 846, 846], "ζ = 1/2": [30, 30, 37, 37, 59, 59, 87, 87, 123, 123, 144, 144, 164, 164, 169, 169, 174, 174, 184, 184, 195, 195, 215, 215, 221, 221, 223, 223, 223, 223, "…", 771, 771, 775, 775, 777, 777, 837, 837, 846, 846]}, "(0, 0, ζ)": {"ζ = 0": [0, 0, 0, 52, 64, 76, 77, 101, 130, 133, 134, 138, 138, 165, 166, 171, 179, "…", 816, 822, 837, 846, 846], "ζ = 1/4*": [66, 67, 85, 90, 102, 104, 120, 128, 130, 145, 149, 157, 158, 166, 166, "…", 817, 823, 836, 841, 841], "ζ = 1/2": [114, 114, 119, 119, 128, 128, 130, 130, 147, 147, 147, 147, 158, 158, 169, 169, 174, 174, 181, 181, 190, 190, 194, 194, 218, 218, 220, 220, 234, 234, "…", 758, 758, 793, 793, 804, 804, 832, 832, 837, 837]}}, "density_of_states": {"bin_width_cm-1": 50, "percent_of_modes": [0, 2, 8, 10, 10, 12, 7, 8, 6, 6, 3, 8, 4, 3, 2, 5, 4, 1]}, "mean_frequency_cm-1": 398, "mean_frequency_by_element_cm-1": {"Mn": 189, "V": 377, "Sb": 238, "O": 462}, "debye_temperature_of_the_mean_frequency_K": 763, "widest_gap_cm-1": 0, "zero_point_energy_meV_per_atom": 73.9, "vibrational_free_energy_meV_per_atom": {"50 K": 74, "100 K": 73, "200 K": 66, "298 K": 52, "600 K": -25, "1000 K": -182}, "vibrational_entropy_J_per_K_mol_atoms": {"50 K": 0.7, "100 K": 3.3, "200 K": 10.4, "298 K": 16.8, "600 K": 31.4, "1000 K": 43.4}, "isochoric_heat_capacity_J_per_K_mol_atoms": {"50 K": 1.8, "100 K": 6.6, "200 K": 14.0, "298 K": 18.2, "600 K": 22.8, "1000 K": 24.1}, "isochoric_specific_heat_at_298_K_J_per_g_K": 0.505, "mean_on_site_force_constant_N_per_m": {"Mn": 133, "V": 592, "Sb": 557, "O": 239}, "rms_displacement_along_one_axis_at_298_K_Å": {"Mn": 0.076, "V": 0.06, "Sb": 0.054, "O": 0.076}, "rms_displacement_along_one_axis_at_0_K_Å": {"Mn": 0.043, "V": 0.036, "Sb": 0.028, "O": 0.054}, "rms_displacement_by_axis_at_298_K_Å": {"Mn": {"a": 0.075, "b": 0.077, "c": 0.075}, "V": {"a": 0.064, "b": 0.061, "c": 0.056}, "Sb": {"a": 0.054, "b": 0.056, "c": 0.049}, "O": {"a": 0.078, "b": 0.077, "c": 0.073}}}, "structure": {"cell": {"a": 4.658, "b": 17.191, "c": 4.96}, "sites": [["Mn", "4c", 0, 0.0583, 0.25], ["V", "4c", 0, 0.3983, 0.25], ["Sb", "4c", 0, 0.7184, 0.25], ["O", "8d", 0.204, 0.3673, 0.5573], ["O", "8d", 0.2453, 0.2947, 0.0752], ["O", "8d", 0.2485, 0.4571, 0.1111]], "relaxed_in": "r²SCAN+U (U = 1.7 eV on Mn and 1 eV on V)", "starting_structure": "a measured one from the Crystallography Open Database"}, "ground_state": {"method": "r²SCAN+U", "program": "dft", "energy_above_hull_meV_per_atom": 0, "magnetic_order": "ferromagnetic", "kind_of_order_is_decided_in_this_method": false}, "notes_on_the_results": {"notes": ["The zone's boundary is listed only where a wave doubles the cell. The softest mode there has 44% of its kinetic energy on Sb, 29% on O, 14% on Mn and 13% on V, and moves the atoms mostly along a.", "The spectrum has no gap wider than 6 cm⁻¹.", "The forces are those of its calculated ferromagnetic order at 0 K.", "The remaining notes are on the crystal's structure and ground state.", "The magnetic order is undecided, since the lowest states are too close to rank with confidence."]}, "run_times": {"this_property": ["r²SCAN+U single point, 130 runs (spin-polarised): from 54 s (36 atoms, 96 k-points) to 5.9 min (72 atoms, 48 k-points) on 16 vCPUs (AMD EPYC), summing to 6.8 h.", "PBEsol+U single point, 2 runs (36 atoms, spin-polarised): 21 s (24 k-points) and 82 s (112 k-points) on 4 vCPUs (Intel Xeon 6975P-C).", "PBEsol+U relaxation (36 atoms, 24 k-points, spin-polarised, 6 steps): 48 s on 4 vCPUs (Intel Xeon 6975P-C).", "PBEsol+U single point with band energies, 2 runs (36 atoms, 112 k-points, spin-polarised): 76 s (bands at 14 k-points) and 1.8 min (bands at 58 k-points) on 4 vCPUs.", "PBEsol+U DFPT permittivity and Born charges with their ground state (36 atoms, 40 k-points, 160-point k-mesh for the field's response in a reduced basis, spin-polarised): 5.1 min on one H100 GPU.", "phonopy, phonon spectrum and thermal properties from given force constants (36 atoms): 18 s on 4 vCPUs (Intel Xeon).", "phonopy, phonon density of states from given force constants (36 atoms): 3 s on 4 vCPUs (Intel Xeon).", "phonopy, phonon dispersion from given force constants (36 atoms): 2 s on 4 vCPUs (Intel Xeon).", "Together these used 109 vCPU-hours and 5.1 min of an H100."]}}